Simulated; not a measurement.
{"formula": "Ba3Sn2O7", "space_group": "I4/mmm", "property": "self-trapping of a carrier as a small polaron", "of": {"carrier": "electron"}, "method": {"name": "r²SCAN supercell at one k-point, searched from several distortions in PBEsol, with the carrier's self-interaction avoided by taking its energy from an orbital of the distorted, neutral cell and its forces from a run with a twentieth of it", "program": "VASP 6.6.1, with our DFT code for the permittivities", "known_error": "In 34 cases in oxides and halides, of which only three were free holes, it agreed with measurement on whether a carrier traps itself."}, "notes": ["A starting distortion around a single atom was calculated for Sn, and for no other element.", "Only a few of the crystal's bonds and sites were distorted, so a trap elsewhere isn't ruled out.", "The values leave out spin–orbit coupling.", "The remaining notes are on the crystal's structure and ground state.", "The gap in r²SCAN is typically 20 to 30% too narrow, by our tests."], "structure": {"cell": {"a": 4.148, "c": 21.564}, "sites": [["Ba", "2a", 0, 0, 0], ["Ba", "4e", 0, 0, 0.1853], ["Sn", "4e", 0, 0, 0.4038], ["O", "2b", 0, 0, 0.5], ["O", "4e", 0, 0, 0.3084], ["O", "8g", 0, 0.5, 0.0952]], "relaxed_in": "r²SCAN", "starting_structure": "a calculated one from the Open Quantum Materials Database"}, "values": {"trapping_energy_eV": 0.0}, "ground_state": {"method": "r²SCAN", "program": "our DFT code", "energy_above_hull_meV_per_atom": 0, "magnetic_order": "none"}, "notes_on_the_results": {"notes": ["The supercell has 108 atoms, and its images lie 12.4 Å apart. In that cell, at one mean-value k-point, away from Γ, VASP relaxed two starting distortions with PBEsol, in which none bound the electron, and then the likeliest of them with r²SCAN. In r²SCAN, at that k-point, the undistorted cell's lowest empty orbital is 60% on Sn and 38% on O, counting only what lies within spheres about the atoms, which would miss much of it if it is s-like.", "No self-trapped electron was found. From the likeliest starting structure it spread too far to count as localised in both functionals, even when the forces that it exerts on the atoms were artificially increased. So the trapping energy is given as 0. A large polaron, wider than the cell, isn't ruled out."]}, "run_times": {"this_property": ["Our DFT code, r²SCAN single point (12 atoms, 64 k-points): 6 s on 4 vCPUs (Intel Xeon 6975P-C).", "Our DFT code, r²SCAN DFPT Γ-point phonons, permittivity and Born charges with their ground state (12 atoms, 100 k-points, further k-points of its own for the field's response): 27 s on 16 vCPUs (AMD EPYC).", "pydefect, finite-size charge corrections, 2 runs: 2 to 4 s each on 4 vCPUs."]}}